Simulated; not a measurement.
{"title": "On α-AlF₃(01-12) with one added AlF₃ unit, TiCl₄ hands one Cl to one Al atom that has 1 already, and leaves with one of the surface's halogen atoms", "sort": "barrier of a ligand exchange", "process": "A model of a step in thermal atomic layer etching. Materials and reagents are varied systematically, so this pair needn't be a known or workable etch.", "equation": "F* + TiCl₄ → Cl* + TiFCl₃", "notation": "A star marks what is bound to the surface. Each gas is the one written molecule, though some would condense or form dimers, as those of Al and Ga do strongly.", "surface": "α-AlF₃(01-12) with one added AlF₃ unit. The reacting atom is the added Al. Before any exchange it has 5 F as neighbours, of which 1 F is terminal. Only paths that hand the ligand to that atom were searched. It already carries 1 Cl in place of as many of the surface's F, in the lowest form that a search with the potential and DFT's relaxations found.", "series": [{"series": "On fluorides and fluorinated surfaces, TiCl₄ hands one Cl to a metal atom that has 1 already, and leaves with one of the surface's halogen atoms", "what_changes": "the surface", "here": "α-AlF₃(01-12) with one added AlF₃ unit"}, {"series": "On surfaces of AlF₃, TiCl₄ hands one Cl to a metal atom that has 1 already, and leaves with one of the surface's halogen atoms", "what_changes": "the face or the site", "here": "α-AlF₃(01-12) with one added AlF₃ unit"}, {"series": "On α-AlF₃(01-12) with one added AlF₃ unit, a reagent hands one Cl to one Al atom that has 1 already, and leaves with one of the surface's halogen atoms", "what_changes": "the reagent", "here": "TiCl₄"}, {"series": "On α-AlF₃(01-12) with one added AlF₃ unit, TiCl₄ hands one Cl after another to one Al atom", "what_changes": "the number that the atom has already", "here": 1}], "method": {"slab": "The slab was cut from the crystal, at r²SCAN+rVV10's lattice, as a stoichiometric and nonpolar one whose ending the learned potential PET-MAD chose. Both its sides were relaxed in r²SCAN+rVV10 before its lowest atoms were held. One formula unit was then put on top, in the lowest place that the potential found, as a model of a rough surface. For this record DFT relaxed all but the 56 held atoms of the slab's 196 (Al₄₉ClF₁₄₆), in a periodic cell of 13.87 by 13.87 Å at 88° (1.92 nm²) that is 30 Å high.", "dft": "Plane-wave PAW DFT, with a cutoff of 570 eV (around which the plane waves fade out), the Γ point alone, Gaussian smearing of 0.02 eV and a dipole correction. Each gas is one molecule in a box, at the same cutoff. Structures were converged on r²SCAN+rVV10's own forces, to 0.03 eV/Å unless a doubt says otherwise, by our optimiser, in which a learned potential only chooses the next point. Each energy is then a single point with a search for lower electronic states, magnetic ones included. The values in HSE06-D3(BJ), rev-vdW-DF2, RPBE and ωB97M-V are such single points on r²SCAN+rVV10's structures, and not those methods' own minima or saddles. RPBE has no dispersion term, so can put a state that dispersion binds, as it does a large adsorbed molecule, far too high.", "search": "Paths were searched with the potential PET-MAD (PET-MAD-S 1.6, learned from r²SCAN without spin), with D3(BJ) added. From 64 choices of reacting atoms it relaxed 310 poses with the bonds half made, tried to climb from 56 of them to saddles, and drove the bonds from 30 other starts, and found 21 paths, repeats included. The choices were of these sorts: Ti goes to a bridging F of the same Al atom; Ti goes to a bridging F that isn't bonded to that Al atom. 7 of the lowest paths were then tried in the DFT run that was kept. The record gives one that runs downhill from the gas if there is one, and otherwise the lowest, preferring those without side reactions. Each saddle has a negative curvature in DFT, and was followed down on both sides. A lower path, or another reaction altogether, may exist. Any barrier between the gas and the path's start wasn't searched for in DFT. Where a path's products lie above its saddle, it was ranked mostly by their energy in the potential. The potential also searched for deeper bound states, from about 30 starts in which the ligand had already passed. By the potential, none was deep enough for its rise to the products to exceed the path's largest.", "zero_point_terms": "They are harmonic, from the vibrations of 17 atoms at and around the reacting bonds, with all the others held.", "warnings": "The optimiser's points go through the program's interface for dynamics, which can warn of a trajectory's energy whenever the search jumps to an unrelated structure. A real change of electronic state at a given structure shows against its single point, and is then listed as a doubt."}, "known_errors": ["This sort missed our check against the temperatures at which chlorosilanes begin to exchange Cl for F on fluoride powders, which tests only an order. Over 14 cases, the path's highest point over the free reagent in r²SCAN+rVV10 put 16 of 22 like pairs (73%) in the measured order, where the mark was 75% and chance gives 50%. No other reagent or sort of surface was tested. Si(CH₃)₄, which doesn't react, lay above SiCl₄ on 5 of the 5 fluorides that have both values, where the mark was 5 of 6. No single step's measured barrier was found.", "A search with twice the effort and another seed led DFT to a highest saddle or a product over 0.1 eV lower in 8 of 28 repeated cases (by up to 1.19 eV), and to another sort of outcome in 3. On bare oxides alone, it found a lower one in 4 of 7. A finer k-mesh changed 14 cases' energies by 0.003 eV on average (0.4% of their mean size), and by at most 0.01.", "Molecules and crystals passed our check of the changes between like cases, against measured or tabulated enthalpies, which include the vibrations that these energies lack. r²SCAN+rVV10's mean errors, with their shares of the enthalpies' mean size, were 0.17 eV (5%) for 19 sublimations of halides, 0.10 eV (9%) for 13 gaseous dimers and adducts, 0.31 eV (33%) for 9 gas reactions that each exchange two to four F for Cl (half of it from InF₃ alone) and 0.33 eV (35%) for 4 reactions that form gaseous acetylacetonates. In the first two groups its values mostly lie above the enthalpies. On r²SCAN+rVV10's structures the four shares were 4, 8, 50 and 52% in HSE06-D3(BJ); 11, 10, 39 and 46% in rev-vdW-DF2; 43, 42, 41 and 53% in RPBE; 4, 5, 35 and 24% in ωB97M-V.", "Energies are electronic ones, extrapolated to no smearing, with no zero-point, thermal or entropy terms and no spin–orbit coupling. They hold for this slab and coverage, and the slab's size wasn't varied for this case."], "doubts": ["Some of these results are doubtful; see the notes after them."], "reacting_bonds": {"site_and_mechanism": "Ti goes to a bridging F of the same Al atom", "bonds_to_form": ["Cl201–Al193", "Ti197–F183"], "bonds_to_break": ["Ti197–Cl201"], "bonds_free_to_break_or_stay": ["F183–Al45", "F183–Al193"]}, "outcome": "Three saddles were found on the path. The step's largest rise is from the adsorbed complex to the products apart.", "values": [{"quantity": "barrier", "definition": "The energy of saddle 3 less that of the adsorbed complex. It's the path's largest rise from a minimum to a later saddle. The path itself starts 0.93 eV above the latter, and no barrier between those two was calculated. Each method takes its own largest such value, among the sound states that it calculated, so in RPBE it's from the adsorbed complex to saddle 1.", "eV": {"r²SCAN+rVV10": 1.88, "HSE06-D3(BJ)": 1.69, "rev-vdW-DF2": 1.48, "RPBE": 1.18, "ωB97M-V": 1.75}, "agreement": "The slab's 4 methods with dispersion span 0.40 eV, or 21% of r²SCAN+rVV10's value.", "zero_point_term_to_add_eV": {"r²SCAN+rVV10": -0.05}}, {"quantity": "saddle's energy from the gas", "definition": "The energy of saddle 3 less that of the reactants apart. It's negative where the saddle lies below the gas's level. Each method takes its own largest such value, among the sound states that it calculated, so in RPBE it's from the reactants apart to saddle 1.", "eV": {"r²SCAN+rVV10": 0.22, "HSE06-D3(BJ)": 0.14, "rev-vdW-DF2": 0.22, "RPBE": 1.22, "ωB97M-V": 0.15}, "agreement": "The slab's 4 methods with dispersion agree on the sign, and span 0.08 eV, or 36% of r²SCAN+rVV10's value. RPBE, without dispersion, has the same sign as r²SCAN+rVV10.", "zero_point_term_to_add_eV": {"r²SCAN+rVV10": -0.02}}, {"quantity": "reverse barrier", "definition": "The energy of saddle 3 less that of the path's end. It's the largest such rise on the way back from the path's end. Each method takes its own largest such value, among the sound states that it calculated, so in RPBE it's from the path's end to saddle 1.", "eV": {"r²SCAN+rVV10": 1.74, "HSE06-D3(BJ)": 1.62, "rev-vdW-DF2": 1.44, "RPBE": 1.36, "ωB97M-V": 1.67}, "agreement": "The slab's 4 methods with dispersion span 0.30 eV, or 17% of r²SCAN+rVV10's value.", "zero_point_term_to_add_eV": {"r²SCAN+rVV10": -0.04}}, {"quantity": "largest rise", "definition": "Each method's own largest rise from one state to a later one, between the reactants and the products, among the states that it calculated. In r²SCAN+rVV10 it's from the adsorbed complex to the products apart.", "eV": {"r²SCAN+rVV10": 2.01, "HSE06-D3(BJ)": 1.85, "rev-vdW-DF2": 1.56, "RPBE": 1.22, "ωB97M-V": 1.88}, "agreement": "The slab's 4 methods with dispersion span 0.45 eV, or 22% of r²SCAN+rVV10's value.", "zero_point_term_to_add_eV": {"r²SCAN+rVV10": -0.05}}, {"quantity": "adsorption energy", "definition": "The energy of the adsorbed complex less that of the reactants apart. It's negative where the gas binds. That state is a chemically bound adduct, with Ti197–F182 formed. Only places near the reacting sites were searched.", "eV": {"r²SCAN+rVV10": -1.65, "HSE06-D3(BJ)": -1.55, "rev-vdW-DF2": -1.26, "RPBE": 0.04, "ωB97M-V": -1.6}, "agreement": "The slab's 4 methods with dispersion agree on the sign, and span 0.39 eV, or 24% of r²SCAN+rVV10's value. RPBE, without dispersion, has the opposite sign to r²SCAN+rVV10.", "zero_point_term_to_add_eV": {"r²SCAN+rVV10": 0.04}}, {"quantity": "reaction energy", "definition": "The energy of the products apart less that of the reactants apart. It's negative where the step releases energy. The surface after was relaxed from this path's end, and may not be in its lowest form.", "eV": {"r²SCAN+rVV10": 0.35, "HSE06-D3(BJ)": 0.3, "rev-vdW-DF2": 0.3, "RPBE": 0.33, "ωB97M-V": 0.28}, "agreement": "The slab's 4 methods with dispersion agree on the sign, and span 0.07 eV, or 20% of r²SCAN+rVV10's value. RPBE, without dispersion, has the same sign as r²SCAN+rVV10.", "zero_point_term_to_add_eV": {"r²SCAN+rVV10": -0.01}}, {"quantity": "reaction energy before anything leaves", "definition": "The energy of the path's end less that of the reactants apart.", "eV": {"r²SCAN+rVV10": -1.51, "HSE06-D3(BJ)": -1.49, "rev-vdW-DF2": -1.22, "RPBE": -0.15, "ωB97M-V": -1.52}, "agreement": "The slab's 4 methods with dispersion agree on the sign, and span 0.30 eV, or 20% of r²SCAN+rVV10's value. RPBE, without dispersion, has the same sign as r²SCAN+rVV10.", "zero_point_term_to_add_eV": {"r²SCAN+rVV10": 0.03}}, {"quantity": "desorption energy of what leaves", "definition": "The energy of the products apart less that of the path's end. It includes the surface's relaxation afterwards, and no barrier to it was searched for.", "eV": {"r²SCAN+rVV10": 1.87, "HSE06-D3(BJ)": 1.79, "rev-vdW-DF2": 1.52, "RPBE": 0.48, "ωB97M-V": 1.8}, "agreement": "The slab's 4 methods with dispersion agree on the sign, and span 0.35 eV, or 19% of r²SCAN+rVV10's value. RPBE, without dispersion, has the same sign as r²SCAN+rVV10.", "zero_point_term_to_add_eV": {"r²SCAN+rVV10": -0.04}}, {"quantity": "reaction energy once the surface has settled", "definition": "The same equation's energy, with the surface after in the lowest form that a separate search found for the ligand on that atom. It was relaxed by DFT, at a cutoff of 570 eV throughout, and no path to it was calculated. This record's doubts don't cover that form. In that form the metal atom has moved by 3.6 Å, and the value includes that.", "eV": {"r²SCAN+rVV10": 0.25, "rev-vdW-DF2": 0.2, "RPBE": 0.28, "HSE06-D3(BJ)": 0.23, "ωB97M-V": 0.17}, "agreement": "The slab's 4 methods with dispersion agree on the sign, and span 0.08 eV, or 32% of r²SCAN+rVV10's value. RPBE, without dispersion, has the same sign as r²SCAN+rVV10."}], "rate_constants": {"about": "log₁₀ of rates in s⁻¹ over one saddle at one site, by harmonic transition-state theory. Each takes its method's energies, and r²SCAN+rVV10's quantum vibrations of the atoms that the zero-point terms cover, with those under 50 cm⁻¹ raised to that. The spread is that of the methods with dispersion. It isn't the whole error, since tunnelling, other paths, anharmonic motion and the other atoms' entropy are left out. None is given where a barrier is too low for the theory, or from a molecule that the method binds by under 3kT. They haven't been checked against measurements, and aren't rates of growth or etching.", "tables": [{"of": "From the gas over saddle 3. It's for a free site and an ideal gas at 1 Torr, and holds while adsorbed molecules mostly desorb again. None is given where they would mostly fill the site. The products lie above this saddle, so the whole step can be far slower. In RPBE another of the path's rises is larger, so there the step can be slower than this.", "rates": [{"celsius": 250, "log10_per_second": {"r²SCAN+rVV10": null, "HSE06-D3(BJ)": null, "rev-vdW-DF2": -0.2, "RPBE": -5.8, "ωB97M-V": null}}, {"celsius": 350, "log10_per_second": {"r²SCAN+rVV10": null, "HSE06-D3(BJ)": 1.0, "rev-vdW-DF2": 0.3, "RPBE": -4.4, "ωB97M-V": 0.8}}]}, {"of": "From the adsorbed complex over saddle 3. The molecule can desorb instead, so this doesn't rank gases by how readily they react. The products lie above this saddle, so the whole step can be far slower.", "rates": [{"celsius": 150, "log10_per_second": {"r²SCAN+rVV10": -7.1, "HSE06-D3(BJ)": -4.8, "rev-vdW-DF2": -2.3, "RPBE": null, "ωB97M-V": -5.6}, "spread_in_decades": 4.8}, {"celsius": 250, "log10_per_second": {"r²SCAN+rVV10": -2.8, "HSE06-D3(BJ)": -1.0, "rev-vdW-DF2": 1.1, "RPBE": null, "ωB97M-V": -1.6}, "spread_in_decades": 3.9}, {"celsius": 350, "log10_per_second": {"r²SCAN+rVV10": 0.1, "HSE06-D3(BJ)": 1.6, "rev-vdW-DF2": 3.4, "RPBE": null, "ωB97M-V": 1.1}, "spread_in_decades": 3.3}]}, {"of": "Backwards from the path's end over saddle 3. The molecule can desorb instead, so this doesn't rank gases by how readily they react. In RPBE another of the path's rises is larger, so there the step can be slower than this.", "rates": [{"celsius": 150, "log10_per_second": {"r²SCAN+rVV10": -6.0, "HSE06-D3(BJ)": -4.6, "rev-vdW-DF2": -2.5, "RPBE": 3.4, "ωB97M-V": -5.2}, "spread_in_decades": 3.5}, {"celsius": 250, "log10_per_second": {"r²SCAN+rVV10": -2.0, "HSE06-D3(BJ)": -0.9, "rev-vdW-DF2": 0.8, "RPBE": 5.5, "ωB97M-V": -1.4}, "spread_in_decades": 2.8}, {"celsius": 350, "log10_per_second": {"r²SCAN+rVV10": 0.7, "HSE06-D3(BJ)": 1.6, "rev-vdW-DF2": 3.1, "RPBE": 7.0, "ωB97M-V": 1.2}, "spread_in_decades": 2.4}]}]}, "notes": ["Where two minima follow each other on the path, the saddle between them wasn't located. They can differ in conformation or in bonding."], "states": {"about": "All of these are r²SCAN+rVV10's, unless a key names another method. An atom's number is its place in the cell, and a bonded neighbour is any atom within about 1.3 times the sum of the covalent radii, which at a saddle can be a mere contact. Energies count from the surface before the step, with any arriving gas far away. An imaginary wavenumber is from DFT's curvature along a direction that the optimiser's model gave, so its size is a lower limit. A slab's gap and edges are those of the whole thin slab at its k-points, surface states and underside included, so they aren't the material's own. Where a molecule has no bound empty level, its LUMO is a state of its box. The dipole is the whole cell's, and is positive where its positive end is on top. A bond is called parted once it's over a fifth longer than at first, so its atoms can still be bonded neighbours.", "in_order": [{"state": "the surface before the step", "is": "a minimum", "lengths_Å": {"F183–Al45": 1.8, "F183–Al193": 1.86}, "bonded_neighbours_Å": {"Al45": "F170 1.75, F174 1.78, F169 1.80, F183 1.80, F175 1.82, F100 1.83", "F183": "Al45 1.80, Al193 1.86", "Al193": "F181 1.83, F194 1.85, F195 1.85, F183 1.86, Cl196 2.06"}, "bader_charges_e": {"Al45": 2.66, "F183": -0.89, "Al193": 2.6}, "gap_eV": {"r²SCAN+rVV10": 5.61, "HSE06-D3(BJ)": 6.56}, "band_edges_from_the_vacuum_eV": {"r²SCAN+rVV10": {"highest_filled": -8.82, "lowest_empty": -3.21}, "HSE06-D3(BJ)": {"highest_filled": -9.51, "lowest_empty": -2.95}}, "dipole_e_Å": 0.24}, {"state": "the arriving gas", "is": "a molecule of TiCl₄", "lengths_Å": {"Ti197–Cl201": 2.17}, "bonded_neighbours_Å": {"Ti197": "Cl198 2.17, Cl201 2.17, Cl200 2.17, Cl199 2.17", "Cl201": "Ti197 2.17"}, "bader_charges_e": {"Ti197": 2.03, "Cl201": -0.51}, "homo_lumo_gap_eV": {"r²SCAN+rVV10": 4.07, "HSE06-D3(BJ)": 5.11}}, {"state": "the adsorbed complex", "is": "a minimum off the path, the lowest that was found with the gas whole, which may lie at another site", "energy_eV": -1.65, "lengths_Å": {"Ti197–Cl201": 2.36, "Ti197–F182": 1.99, "Cl200–Al42": 2.46}, "bonded_neighbours_Å": {"Al42": "F164 1.78, F167 1.78, F166 1.80, F165 1.80, F168 1.80, Cl200 2.46", "F182": "Al46 1.76, Ti197 1.99", "Ti197": "F182 1.99, Cl198 2.15, Cl199 2.16, Cl200 2.36, Cl201 2.36", "Cl200": "Ti197 2.36, Al42 2.46", "Cl201": "Ti197 2.36, Al44 2.50"}, "bader_charges_e": {"Al42": 2.65, "F182": -0.82, "Ti197": 2.12, "Cl200": -0.62, "Cl201": -0.64, "sum over the atoms from the gas": 0.03}, "gap_eV": {"r²SCAN+rVV10": 2.87, "HSE06-D3(BJ)": 4.01}, "dipole_e_Å": 0.83, "other_bonds_since_the_reactants": "Al42–Cl200, Al44–Cl201 and F182–Ti197 formed"}, {"state": "the path's start", "is": "a minimum", "energy_eV": -0.72, "lengths_Å": {"Cl201–Al193": 5.23, "Ti197–F183": 4.34, "Ti197–Cl201": 2.17, "F183–Al45": 1.81, "F183–Al193": 1.86}, "other_bonds_since_the_reactants": "Al44–Cl198 formed"}, {"state": "saddle 1", "is": "a saddle", "energy_eV": -0.32, "lengths_Å": {"Cl201–Al193": 4.86, "Ti197–F183": 2.61, "Ti197–Cl201": 2.29, "F183–Al45": 1.82, "F183–Al193": 2.29}, "angles_deg": {"Ti197–Cl201–Al193": 68, "F183–Al193–Cl201": 28, "Cl201–Ti197–F183": 76, "Al45–F183–Ti197": 117, "Al193–F183–Ti197": 135}, "imaginary_wavenumber_per_cm": 135, "bonded_neighbours_Å": {"Al45": "F170 1.75, F175 1.78, F169 1.79, F100 1.80, F174 1.81, F183 1.82", "F183": "Al45 1.82, Al193 2.29", "Al193": "F181 1.80, F194 1.80, F195 1.81, F183 2.29, Cl196 2.07", "Ti197": "Cl199 2.13, Cl200 2.13, Cl201 2.29, Cl198 2.29", "Cl201": "Ti197 2.29, Al16 2.63"}, "bader_charges_e": {"Al45": 2.66, "F183": -0.9, "Al193": 2.6, "Ti197": 2.04, "Cl201": -0.58}, "gap_eV": {"r²SCAN+rVV10": 2.85, "HSE06-D3(BJ)": 3.92}, "dipole_e_Å": 0.92, "other_bonds_since_the_reactants": "Al16–Cl201 and Al44–Cl198 formed"}, {"state": "intermediate 1", "is": "a minimum", "energy_eV": -1.21, "lengths_Å": {"Cl201–Al193": 6.34, "Ti197–F183": 1.97, "Ti197–Cl201": 2.37, "F183–Al45": 1.76, "F183–Al193": 4.12}, "other_bonds_since_the_reactants": "Al16–Cl201 and Al44–Cl198 formed, and Al47–F194 parted"}, {"state": "intermediate 2", "is": "a minimum", "energy_eV": -0.44, "lengths_Å": {"Cl201–Al193": 2.36, "Ti197–F183": 1.98, "Ti197–Cl201": 2.35, "F183–Al45": 1.79, "F183–Al193": 3.89}, "other_bonds_since_the_reactants": "Al44–Cl198 formed"}, {"state": "saddle 2", "is": "a saddle", "energy_eV": -0.24, "lengths_Å": {"Cl201–Al193": 2.24, "Ti197–F183": 1.95, "Ti197–Cl201": 2.43, "F183–Al45": 1.81, "F183–Al193": 3.99}, "angles_deg": {"Ti197–Cl201–Al193": 113, "F183–Al193–Cl201": 41, "Cl201–Ti197–F183": 77, "Al45–F183–Ti197": 148, "Al193–F183–Ti197": 73}, "imaginary_wavenumber_per_cm": 128, "bonded_neighbours_Å": {"Al45": "F170 1.76, F169 1.78, F174 1.78, F100 1.79, F175 1.80, F183 1.81", "F183": "Al45 1.81, Ti197 1.95", "Al193": "F181 1.73, F195 1.79, F194 2.40, Cl196 2.08, Cl201 2.24", "Ti197": "F183 1.95, Cl200 2.14, Cl199 2.15, Cl198 2.28, Cl201 2.43", "Cl201": "Al193 2.24, Ti197 2.43"}, "bader_charges_e": {"Al45": 2.66, "F183": -0.81, "Al193": 2.56, "Ti197": 2.11, "Cl201": -0.7}, "gap_eV": {"r²SCAN+rVV10": 2.49, "HSE06-D3(BJ)": 3.58}, "dipole_e_Å": 1.0, "other_bonds_since_the_reactants": "Al44–Cl198 formed, and Al193–F194 parted"}, {"state": "intermediate 3", "is": "a minimum", "energy_eV": -0.77, "lengths_Å": {"Cl201–Al193": 2.18, "Ti197–F183": 1.93, "Ti197–Cl201": 2.53, "F183–Al45": 1.84, "F183–Al193": 4.21}, "other_bonds_since_the_reactants": "Al44–Cl198 formed, and Al193–F194 parted"}, {"state": "saddle 3", "is": "a saddle", "energy_eV": 0.22, "lengths_Å": {"Cl201–Al193": 2.1, "Ti197–F183": 1.82, "Ti197–Cl201": 3.4, "F183–Al45": 2.75, "F183–Al193": 4.36}, "angles_deg": {"Ti197–Cl201–Al193": 111, "F183–Al193–Cl201": 43, "Cl201–Ti197–F183": 67, "Al45–F183–Ti197": 160, "Al193–F183–Ti197": 85}, "imaginary_wavenumber_per_cm": 61, "bonded_neighbours_Å": {"Al45": "F170 1.73, F169 1.74, F174 1.75, F175 1.79, F100 1.80", "F183": "Ti197 1.82", "Al193": "F181 1.76, F195 1.76, Cl196 2.06, Cl201 2.10", "Ti197": "F183 1.82, Cl198 2.16, Cl200 2.16, Cl199 2.17", "Cl201": "Al193 2.10"}, "bader_charges_e": {"Al45": 2.66, "F183": -0.71, "Al193": 2.55, "Ti197": 2.12, "Cl201": -0.81}, "gap_eV": {"r²SCAN+rVV10": 3.5, "HSE06-D3(BJ)": 4.61}, "dipole_e_Å": 0.47, "other_bonds_since_the_reactants": "Al193–F194 parted"}, {"state": "the path's end", "is": "a minimum", "energy_eV": -1.51, "lengths_Å": {"Cl201–Al193": 2.38, "Ti197–F183": 1.95, "Ti197–Cl201": 4.08, "F183–Al45": 3.76, "F183–Al193": 5.3}, "bonded_neighbours_Å": {"Al45": "F170 1.76, F175 1.77, F174 1.79, F169 1.80, F100 1.81, Cl201 2.29", "F183": "Al44 1.82, Ti197 1.95", "Al193": "F181 1.81, F194 1.85, F195 1.86, Cl196 2.07, Cl201 2.38", "Ti197": "F183 1.95, F182 2.09, Cl199 2.17, Cl198 2.17, Cl200 2.18", "Cl201": "Al45 2.29, Al193 2.38"}, "bader_charges_e": {"Al45": 2.64, "F183": -0.8, "Al193": 2.58, "Ti197": 2.16, "Cl201": -0.81}, "gap_eV": {"r²SCAN+rVV10": 3.26, "HSE06-D3(BJ)": 4.39}, "dipole_e_Å": 0.51, "other_bonds_since_the_reactants": "Al44–F183, Al45–Cl201 and F182–Ti197 formed"}, {"state": "the surface after the step", "is": "a minimum", "lengths_Å": {"Cl201–Al193": 2.38}, "bonded_neighbours_Å": {"Al45": "F170 1.76, F174 1.78, F169 1.80, F100 1.81, F175 1.81, Cl201 2.27", "Al193": "F181 1.81, F194 1.85, F195 1.86, Cl196 2.07, Cl201 2.38", "Cl201": "Al45 2.27, Al193 2.38"}, "bader_charges_e": {"Al45": 2.64, "Al193": 2.58, "Cl201": -0.81}, "gap_eV": {"r²SCAN+rVV10": 5.53, "HSE06-D3(BJ)": 6.47}, "band_edges_from_the_vacuum_eV": {"r²SCAN+rVV10": {"highest_filled": -8.74, "lowest_empty": -3.21}, "HSE06-D3(BJ)": {"highest_filled": -9.43, "lowest_empty": -2.95}}, "dipole_e_Å": 0.23, "other_bonds_since_the_reactants": "Al45–Cl201 formed"}, {"state": "the leaving gas", "is": "a molecule of TiCl₃F", "lengths_Å": {"Ti197–F183": 1.74}, "bonded_neighbours_Å": {"F183": "Ti197 1.74", "Ti197": "F183 1.74, Cl200 2.18, Cl198 2.18, Cl199 2.18"}, "bader_charges_e": {"F183": -0.59, "Ti197": 2.13}, "homo_lumo_gap_eV": {"r²SCAN+rVV10": 4.17, "HSE06-D3(BJ)": 5.21}}]}, "structures": {"about": "Positions in Å of the reacting groups and the atoms that hold them, with the vacuum along +z. The minima and saddles are r²SCAN+rVV10's. The slab is periodic in its plane, so two bonded atoms may be printed a cell apart.", "the path's start": "Al16 -2.95 3.88 14.62; Al44 0.64 7.31 14.73; Al45 0.54 3.77 14.85; F100 -1.24 4.14 15.06; F169 0.42 3.78 13.06; F170 0.02 2.11 14.71; F174 2.24 3.35 14.49; F175 0.89 5.52 14.83; F181 3.50 0.85 16.38; F182 3.91 7.73 16.49; F183 1.04 3.40 16.55; Al193 2.30 2.10 16.99; F194 1.08 0.83 16.41; F195 3.60 3.27 16.42; Cl196 2.32 2.08 19.06; Ti197 -0.51 6.81 18.74; Cl198 1.12 7.18 17.24; Cl199 0.52 6.19 20.53; Cl200 -1.59 8.61 19.15; Cl201 -1.79 5.17 18.11", "saddle 1": "Al16 -2.94 3.92 14.68; Al44 0.64 7.32 14.69; Al45 0.54 3.82 14.72; F100 -1.18 4.30 14.53; F169 0.75 3.59 12.95; F170 -0.04 2.17 14.72; F174 2.25 3.23 14.72; F175 0.95 5.54 14.54; F181 3.55 0.87 16.35; F182 3.87 7.70 16.50; F183 0.80 3.73 16.52; Al193 2.40 2.14 16.92; F194 1.12 1.00 16.38; F195 3.70 3.33 16.47; Cl196 2.40 2.09 18.98; Ti197 -0.67 5.27 18.02; Cl198 0.91 6.71 17.18; Cl199 0.19 4.37 19.75; Cl200 -2.02 6.68 18.89; Cl201 -2.17 3.77 17.18", "saddle 2": "Al16 -3.01 3.90 14.50; Al44 0.66 7.37 14.63; Al45 0.48 3.91 14.69; F100 -1.26 4.22 14.42; F169 0.75 3.49 12.98; F170 0.12 2.23 15.03; F174 2.20 3.54 14.97; F175 0.92 5.62 14.33; F181 3.73 0.64 16.38; F182 3.94 7.74 16.50; F183 0.26 4.47 16.40; Al193 3.03 1.80 17.46; F194 1.25 0.55 16.43; F195 3.84 3.14 16.58; Cl196 4.00 1.32 19.24; Ti197 1.07 5.11 18.06; Cl198 1.03 7.16 17.07; Cl199 3.08 5.31 18.83; Cl200 -0.33 5.40 19.65; Cl201 1.15 2.69 18.29", "saddle 3": "Al16 -2.96 3.88 14.58; Al44 0.62 7.33 14.53; Al45 0.59 3.81 14.66; F100 -1.17 4.14 14.82; F169 0.76 3.42 12.97; F170 0.24 2.18 15.13; F174 2.28 3.61 15.06; F175 0.82 5.55 14.30; F181 3.67 0.90 16.45; F182 3.83 7.72 16.50; F183 1.03 5.55 16.75; Al193 3.73 2.23 17.60; F194 0.99 0.08 16.39; F195 4.33 3.42 16.44; Cl196 5.16 1.83 19.03; Ti197 1.49 6.16 18.39; Cl198 1.14 8.28 18.23; Cl199 3.54 5.78 19.01; Cl200 0.09 5.43 19.87; Cl201 1.77 2.78 18.12", "the path's end": "Al16 -2.99 3.91 14.58; Al44 0.68 7.33 14.73; Al45 0.51 3.83 14.78; F100 -1.26 4.21 14.81; F169 0.57 3.59 13.00; F170 0.02 2.15 14.82; F174 2.23 3.34 14.65; F175 0.90 5.55 14.53; F181 3.61 0.80 16.38; F182 3.70 7.64 16.45; F183 1.22 7.12 16.45; Al193 2.46 2.01 17.10; F194 1.18 0.85 16.43; F195 3.72 3.22 16.45; Cl196 2.70 1.78 19.14; Ti197 2.33 7.44 18.02; Cl198 2.96 9.42 18.65; Cl199 3.60 5.87 18.81; Cl200 0.57 7.18 19.27; Cl201 0.85 3.76 17.05"}, "notes_on_the_results": {"doubts": ["The path's start lies 0.93 eV above the adsorbed complex. No path up to it was converged, so a higher saddle may lie there.", "Intermediate 2 lies 0.77 eV above intermediate 1. No path up to it was converged, so a higher saddle may lie there.", "Another proposed path, which might be lower, came to nothing in DFT. It reacted in another way first.", "DFT also converged a saddle 0.55 eV lower, on a proposed path that the kept run didn't follow. That may belong to only a part of the step or lead to a poorer product, or the barrier may be that much lower.", "In the adsorbed complex, from which the barrier counts, the gas is bonded to Al42, Al44 and F182 and not to the reacting site. In r²SCAN+rVV10 0.93 eV of that value is its move from there to the path's start."]}, "run_times": ["search for low forms with the learned potential PET-MAD and D3(BJ), 5 runs (192 to 196 atoms): 1,807 to 7,269 s each on 16 vCPUs (AMD EPYC, Intel Xeon).", "r²SCAN+rVV10 relaxation, with the learned potential PET-MAD choosing the steps, 17 runs (196 to 201 atoms): 86 to 567 s each on 16 vCPUs (AMD EPYC, AMD EPYC 9755, Intel Xeon, Intel Xeon 6975P-C).", "r²SCAN+rVV10 single point, with a search for lower electronic states, 25 runs (196 to 201 atoms): 96 to 384 s each on 16 vCPUs (AMD EPYC, AMD EPYC 9755, Intel Xeon, Intel Xeon 6975P-C).", "search for a molecule's low forms with the learned potential OrbMol-v2, 2 runs (5 atoms): 14 to 16 s each on 8 vCPUs (AMD EPYC).", "search for the step's paths with the learned potential PET-MAD and D3(BJ), 2 runs (201 atoms): 8,924 to 16,489 s each on 16 vCPUs (AMD EPYC, Intel Xeon).", "r²SCAN+rVV10 relaxation of a molecule in the DFT code, with the learned potential PET-MAD choosing the steps, 4 runs (5 atoms): 20 to 41 s each on 8 vCPUs (AMD EPYC, AMD EPYC 9755).", "r²SCAN+rVV10 single point of a molecule in the DFT code, with a search for lower electronic states, 6 runs (5 atoms): 30 to 55 s each on 8 vCPUs (AMD EPYC, AMD EPYC 9755).", "r²SCAN+rVV10 search for saddles and their ends in the DFT code, with the learned potential PET-MAD choosing the steps, 2 runs (201 atoms): 22,240 to 29,668 s each on 16 vCPUs (Intel Xeon, Intel Xeon 6975P-C).", "search for the lowest product with the learned potential PET-MAD and D3(BJ) (201 atoms): 745 s on 16 vCPUs (AMD EPYC).", "rev-vdW-DF2 single point of a molecule in the DFT code, with a search for lower electronic states, 5 runs (5 atoms): 15 to 27 s each on 8 vCPUs (AMD EPYC, AMD EPYC 9755).", "RPBE single point of a molecule in the DFT code, with a search for lower electronic states, 5 runs (5 atoms): 8 to 17 s each on 8 vCPUs (AMD EPYC, AMD EPYC 9755).", "HSE06-D3(BJ) single point of a molecule in the DFT code, with a search for lower electronic states, 3 runs (5 atoms): 21 to 38 s each on 8 vCPUs (AMD EPYC, AMD EPYC 9755).", "ωB97M-V single point of a molecule in the DFT code, with a search for lower electronic states, 3 runs (5 atoms): 53 to 82 s each on 8 vCPUs (AMD EPYC, AMD EPYC 9755).", "rev-vdW-DF2 single point, with a search for lower electronic states, 7 runs (196 to 201 atoms): 72 to 259 s each on 16 vCPUs (AMD EPYC, Intel Xeon).", "RPBE single point, with a search for lower electronic states, 7 runs (196 to 201 atoms): 53 to 93 s each on 16 vCPUs (AMD EPYC, Intel Xeon).", "HSE06-D3(BJ) single point, with a search for lower electronic states, 4 runs (196 to 201 atoms): 19 to 30 s each on one H100.", "ωB97M-V single point, with a search for lower electronic states, 4 runs (196 to 201 atoms): 45 to 56 s each on one H100.", "r²SCAN+rVV10 force constants by finite differences in the DFT code, 10 runs (196 to 201 atoms): 914 to 3,403 s each on 16 vCPUs (AMD EPYC, AMD EPYC 9755, Intel Xeon, Intel Xeon 6975P-C).", "r²SCAN+rVV10 force constants by finite differences in the DFT code, 3 runs (5 atoms): 84 to 152 s each on 8 vCPUs (AMD EPYC, AMD EPYC 9755).", "rev-vdW-DF2 single points on 6 structures in the DFT code, with a search for lower electronic states (201 atoms): 962 s on 16 vCPUs (AMD EPYC 9755).", "RPBE single points on 6 structures in the DFT code, with a search for lower electronic states (201 atoms): 603 s on 16 vCPUs (AMD EPYC 9755).", "HSE06-D3(BJ) single points on 6 structures in the DFT code, with a search for lower electronic states (201 atoms): 133 s on one H100.", "ωB97M-V single points on 6 structures in the DFT code, with a search for lower electronic states (201 atoms): 311 s on one H100.", "search for bound states with the learned potential PET-MAD and D3(BJ) (201 atoms): 285 s on 16 vCPUs (Intel Xeon).", "search for low forms with the learned potential PET-MAD and D3(BJ) (196 atoms): 4,768 s on 32 vCPUs (AMD EPYC).", "HSE06-D3(BJ) single point, with a search for lower electronic states, 2 runs (196 atoms): 17 to 22 s each on one H200.", "ωB97M-V single point, with a search for lower electronic states, 2 runs (196 atoms): 52 s each on one H200.", "HSE06-D3(BJ) single point, with a search for lower electronic states (196 atoms): 584 s on 16 vCPUs (Intel Xeon).", "ωB97M-V single point, with a search for lower electronic states (196 atoms): 2,451 s on 16 vCPUs (Intel Xeon).", "r²SCAN+rVV10 relaxation of a molecule in the DFT code, with the learned potential OrbMol-v2 choosing the steps, 2 runs (5 atoms): 15 to 17 s each on 16 vCPUs (AMD EPYC).", "HSE06-D3(BJ) single point of a molecule in the DFT code, with a search for lower electronic states (5 atoms): 10 s on one H100.", "ωB97M-V single point of a molecule in the DFT code, with a search for lower electronic states, 2 runs (5 atoms): 13 to 16 s each on one H200.", "HSE06-D3(BJ) single point of a molecule in the DFT code, with a search for lower electronic states (5 atoms): 14 s on one H200."]}